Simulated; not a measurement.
{"formula": "In2AlN3", "space_group": "Cmc2_1", "property": "Seebeck coefficient against doping and temperature", "of": {"carriers": "holes"}, "method": {"name": "Boltzmann equation at a constant relaxation time, on r²SCAN's bands with spin–orbit coupling", "program": "The DFT code and BoltzTraP2 26.3.1"}, "notes": ["BoltzTraP2 interpolated the bands from 156 k-points that symmetry leaves distinct, and misses further points near the edges by about 1 meV.", "Each mass is that of one parabolic band with as many holes and the same conductivity or Seebeck coefficient.", "The values without an axis are for grains of all orientations side by side.", "While one sign of carrier conducts, the coefficient depends on how the relaxation time changes with energy, and not on its length. The second set of values has scattering in proportion to the density of states, which in doped crystals missed measurements by more, nearly always falling short, and sometimes had the wrong sign.", "Doping only moves the Fermi level in the static crystal's bands, which is crude at 10²¹ per cm³. Phonon drag and polarons are left out, and whether the crystal can be so doped or so heated isn't calculated.", "The remaining notes are on the crystal's structure and ground state.", "The gap in r²SCAN is typically 20 to 30% too narrow, by our tests."], "caution": "Some of these results are doubtful; see the notes after them.", "values": {"net_doping_per_cm3": [1e+18, 1e+19, 1e+20, 1e+21], "seebeck_coefficient_microvolt_per_K": {"300 K": [637, 440, 252, 104], "600 K": [748, 550, 354, 174], "900 K": [800, 606, 409, 218]}, "seebeck_coefficient_with_scattering_by_density_of_states_microvolt_per_K": {"300 K": [547, 352, 176, 59], "600 K": [667, 469, 276, 108], "900 K": [417, 527, 334, 151]}, "seebeck_coefficient_by_axis_microvolt_per_K": {"a": {"300 K": [625, 428, 243, 101], "600 K": [739, 541, 345, 166], "900 K": [789, 594, 397, 207]}, "b": {"300 K": [639, 442, 252, 105], "600 K": [750, 552, 356, 176], "900 K": [802, 608, 410, 220]}, "c": {"300 K": [652, 455, 264, 107], "600 K": [757, 559, 362, 180], "900 K": [811, 617, 420, 229]}}, "conductivity_over_relaxation_time_1e18_per_ohm_m_s": {"300 K": [0.015, 0.15, 1.5, 15], "600 K": [0.014, 0.14, 1.4, 14], "900 K": [0.013, 0.13, 1.3, 12]}, "conductivity_over_relaxation_time_by_axis_1e18_per_ohm_m_s": {"a": {"300 K": [0.018, 0.17, 1.7, 15], "600 K": [0.015, 0.15, 1.5, 14], "900 K": [0.013, 0.13, 1.3, 12]}, "b": {"300 K": [0.016, 0.16, 1.6, 16], "600 K": [0.015, 0.15, 1.5, 15], "900 K": [0.014, 0.14, 1.4, 13]}, "c": {"300 K": [0.012, 0.12, 1.2, 13], "600 K": [0.012, 0.12, 1.2, 12], "900 K": [0.012, 0.12, 1.2, 11]}}, "undoped_seebeck_coefficient_microvolt_per_K": {"900 K": -616}, "undoped_seebeck_coefficient_with_scattering_by_density_of_states_microvolt_per_K": {"900 K": -711}, "undoped_seebeck_coefficient_by_axis_microvolt_per_K": {"a": {"900 K": -616}, "b": {"900 K": -604}, "c": {"900 K": -628}}, "undoped_conductivity_over_relaxation_time_1e18_per_ohm_m_s": {"900 K": 0.0022}, "undoped_conductivity_over_relaxation_time_by_axis_1e18_per_ohm_m_s": {"a": {"900 K": 0.0022}, "b": {"900 K": 0.0022}, "c": {"900 K": 0.0021}}, "undoped_carriers_of_each_sign_per_cm3": {"900 K": 1.4e+16}, "fermi_level_below_the_valence_band_top_eV": {"300 K": [-0.12, -0.06, 0.01, 0.11], "600 K": [-0.3, -0.19, -0.06, 0.09], "900 K": [-0.52, -0.34, -0.16, 0.04]}, "conductivity_mass_in_electron_masses": {"300 K": [1.8, 1.9, 1.9, 1.9], "600 K": [2.0, 2.0, 2.0, 2.0], "900 K": [2.2, 2.2, 2.2, 2.3]}, "seebeck_mass_in_electron_masses": {"300 K": [3.0, 3.1, 3.2, 3.8], "600 K": [3.6, 3.6, 3.6, 3.8], "900 K": [3.7, 3.7, 3.7, 3.8]}, "highest_power_factor_over_relaxation_time_1e10_W_per_m_K2_s": {"300 K": 16, "600 K": 42, "900 K": 59}, "doping_at_that_power_factor_per_cm3": {"300 K": 1e+21, "600 K": 1e+21, "900 K": 1e+21}, "seebeck_coefficient_at_that_power_factor_microvolt_per_K": {"300 K": 104, "600 K": 174, "900 K": 218}, "gap_of_these_bands_eV": 1.36}, "structure": {"cell": {"a": 10.206, "b": 5.874, "c": 5.442}, "sites": [["In", "8b", 0.1619, 0.1736, 0], ["Al", "4a", 0, 0.341, 0.4976], ["N", "4a", 0, 0.3681, 0.1487], ["N", "8b", 0.1512, 0.1817, 0.601]], "relaxed_in": "r²SCAN", "starting_structure": "a calculated one from the Alexandria database"}, "ground_state": {"method": "r²SCAN", "program": "dft", "energy_above_hull_meV_per_atom": 12, "magnetic_order": "none"}, "notes_on_the_results": {"notes": ["The bands have a gap of 1.36 eV, against a gap of 1.36 eV without spin–orbit coupling.", "Within 0.3 eV of their top, the valence bands have maxima at Γ (one valley, shared by 2 bands), at Γ (one valley, 0.05 eV lower), at a point near k = (1, 0.33, 0) (2 valleys, 0.13 eV lower), at the zone-boundary point k = (0, 0, 0.5) (one valley, 0.23 eV lower) and further off at other points. Here k is in the reciprocal axes of the conventional cell. Valleys with a barrier of under 15 meV between them count as one.", "At 900 K and light doping, the undoped crystal's own electrons and holes shrink the second set's values, which then hang on the gap.", "The undoped values hang on the gap, and the coefficient above all on the assumption that electrons and holes have the same relaxation time. At 900 K they hold only for a perfect crystal, since a real one's defects can outnumber so few carriers. At 900 K the coefficient can be tens of μV/K off, since the sums count no state over 18 kT from the Fermi level. At 300 and 600 K the gap is too wide for the sums to give them.", "The highest power factor is sought among the dopings of 10¹⁷ to 10²¹ per cm³ that give the coefficient the carriers' own sign, and leave the Fermi level within 0.5 eV of the gap. At 300, 600 and 900 K it is still rising at one of those limits."], "on_the_method": {"known_error": "In our only tests with gaps over 1 eV in r²SCAN, on three oxides and TiCoSb, whose gaps reach 2.2 eV, it fell short of all 14 measured coefficients, typically by a third."}}, "run_times": {"this_property": ["r²SCAN+SOC single point with band energies, 4 runs (12 atoms, 72 k-points): from 13 s (bands at 14 k-points) to 33 s (bands at 52 k-points) on 16 vCPUs, summing to 86 s.", "BoltzTraP2, band interpolation and Boltzmann transport (12 atoms, 14 bands, 156 irreducible k-points): 16 s on 4 vCPUs (AMD EPYC).", "BoltzTraP2, band interpolation and search for valleys (12 atoms, 14 bands, 156 irreducible k-points): 13 s on 4 vCPUs (AMD EPYC).", "Together these used 25 vCPU-minutes."]}}